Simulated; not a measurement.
{"formula": "MnAl2Br2Cl6", "space_group": "C2/m", "property": "magnetic ordering temperature, exchange couplings and magnons", "method": {"name": "r²SCAN+U+rVV10 (U = 1.7 eV on Mn) fit to collinear orders' energies, with a classical Monte Carlo", "program": "The DFT code and UppASD 6.0.2", "known_error": "On oxides and fluorides with a U it was mostly too low, and came within a quarter of the measured ordering temperature for 7 of 9 in our first test but only 1 of 11 in a second, where it gave 0.1 to 2 times the measured one, and it was far too high for a ferromagnetic iodide."}, "notes": ["The couplings are from the energies of collinear orders, with the relaxed crystal held. 10 runs were made, in cells of up to 22 atoms. The k-meshes have 16 to 18 points.", "The magnons are from linear spin-wave theory without anisotropy.", "The Curie–Weiss temperature is much rougher than an ordering temperature, and can have the wrong sign where couplings compete.", "A coupling's neighbours are the number of such pairs that an atom of its first site has, on average.", "With the same couplings, quantum spins S would have mean-field and Curie–Weiss temperatures (S + 1)/S times as large as these classical ones.", "With a U the couplings and magnons may still be too strong. Classical spins order too low, which can hide that in the temperature.", "The remaining notes are on the crystal's structure and ground state.", "In our tests on five chlorides and bromides, the gap in r²SCAN with a U was up to 1.5 eV too narrow.", "r²SCAN+U+rVV10 can choose the wrong magnetic order, or give one to a crystal that really has none."], "caution": "The crystal's structure or ground state is in some doubt; see the notes after the results.", "structure": {"cell": {"a": 12.827, "b": 7.712, "c": 6.151, "beta": 93.64}, "sites": [["Mn", "2a", 0, 0, 0], ["Al", "4i", 0.1782, 0, 0.6394], ["Br", "4i", 0.1784, 0, 0.2626], ["Cl", "4i", 0.3352, 0, 0.7578], ["Cl", "8j", 0.0876, 0.2161, 0.7572]], "relaxed_in": "r²SCAN+U+rVV10 (U = 1.7 eV on Mn)", "starting_structure": "a calculated one from the Open Quantum Materials Database"}, "values": {"neel_temperature_K": 1.8, "mean_field_temperature_K": 2.5, "curie_weiss_temperature_K": -2.5, "model_keeps_the_order": true, "magnon_bandwidth_meV": 0.26, "fastest_magnon_speed_km_per_s": 0.2, "slowest_magnon_speed_km_per_s": 0.12, "mean_spins_with_what_they_induce_μB": {"Mn": 5.0}, "chief_couplings": [{"pair": "Mn–Mn", "distance_Å": 6.15, "neighbours": 2, "spins": "opposed", "J_meV": -0.12}, {"pair": "Mn–Mn", "distance_Å": 7.48, "neighbours": 4, "spins": "opposed", "J_meV": -0.1}, {"pair": "Mn–Mn", "distance_Å": 7.71, "neighbours": 2, "spins": "parallel", "J_meV": 0.0}]}, "ground_state": {"method": "r²SCAN+U+rVV10", "program": "dft", "energy_above_hull_meV_per_atom": 48, "magnetic_order": "antiferromagnetic"}, "notes_on_the_results": {"notes": ["They are fitted to E = −Σ J e·e over pairs of unit vectors, so a positive J favours parallel spins. There are 3 couplings, out to 7.7 Å, which take in those of longer bonds. The fit misses the energies by 0.00 meV per spin, where those energies span 0.64 meV per spin.", "All of one atom's couplings add up to: Mn +0.64 meV. In such a sum each counts as positive where it favours this order. In the model, parallel spins lie 0.64 meV per spin above this order, with the structure held.", "In the model this order is stable against every small turn, so no spiral, canting or other order lies lower.", "The remaining notes are on the crystal's structure and ground state.", "The crystal's relaxation moved far from the starting structure."]}, "run_times": {"this_property": ["r²SCAN+U+rVV10 single point, 10 runs (22 atoms, spin-polarised): from 8 s to 20 s (both of those: 18 k-points) on 16 vCPUs, summing to 1.8 min.", "UppASD, classical Heisenberg Monte Carlo temperature scan with the model's ground state and spin waves (2 spins and 8 couplings per cell, supercells of some thousands of spins): 16 s on 16 vCPUs (Intel Xeon).", "Together these used 33 vCPU-minutes."]}}